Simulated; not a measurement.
{"material": "amorphous SiO₂ on Ge", "family": "amorphous insulators on silicon, germanium and other cubic channels", "design": {"channel": "Ge", "host": "Si", "guest": null, "share": 0.2, "nitrogen": 0}, "what": "one periodic stack of amorphous SiO₂ and Ge(001), with two interfaces", "formula": "Ge88O110Si47", "method": "A stack is periodic, with two abrupt interfaces on Ge(001), and has no native oxide, interlayer, hydrogen or fixed charge. The insulator has just enough extra anions to take the electrons of the faces' cut bonds. The insulator was melted and quenched between the faces by the learned potential PET-MAD, with every mass set to 25 u, under restraints that keep the channel whole, its back bonds free of anions, the anions apart and the film unpolarised. Then r²SCAN relaxed it for up to about eight steps at one k-point, with the channel's inner planes held, and lined up the two sides by the potentials at their atoms. The insulator's edges are medians over 6 cells of the glass alone, which PET-MAD quenched and r²SCAN relaxed. They are from PBE0 with 1/ε∞ of exact exchange, in one snapshot of PET-MAD's zero-point and 300 K vibrations. The channel's edges are HSE06's at r²SCAN's lattice, with the valence edge raised as spin–orbit coupling raises r²SCAN's. The code is our DFT code, but for the channel's lattice and spin–orbit shift and the glass's ε∞, which are VASP's.", "check_against_measurements": {"summary": "This method failed its check, against internal photoemission from one group on 12 channels and photoemission from seven groups on silicon. Between channels, a change in the insulator's conduction edge over the channel's valence edge was 0.68 eV off (root mean square), where 0.5 was allowed and predicting no change gives 0.70. A change of insulator was 0.69 eV off for electrons, against 0.64, and 0.87 for holes, against 0.92. Without silica, both were about twice as far off as predicting no change. Against internal photoemission, the conduction edges of insulators other than silica lay 0.5 eV too low on silicon, on average, and 0.5 eV too high on germanium. Barriers for holes were 0.7 eV too high on average, and Al₂O₃'s and HfO₂'s on silicon 0.9 to 2.3 eV too high. Nine of the alloy channels weren't compared, SiGe among them. The channel's gap, which the barrier for electrons subtracts, is unchecked, as are the density, the permittivity and the bonds.", "properties": {}}, "caveats": ["The potential feels no long-range field, and it sets where the ions near the interface end up, and so the interface's dipole. Melting eight pairs again in r²SCAN moved their mean barriers by up to 0.7 eV, and the standard errors leave that out.", "A stack has a gap if r²SCAN gives it over 0.3 eV at its one k-point. The others are averaged in, and the mean is unsound if they are the majority.", "By our own rule, a cell is partly crystallised if its cations' strongest Bragg peak is over half a perfect crystal's. Glassy ones have 0.15 to 0.4 of it, and some lie between.", "The hybrid's gaps of these glasses can miss those of real films by about 2 eV either way. Silica's is 9.9 eV against a measured 8.9 (Afanas'ev and Stesmans, 2000)."], "this_stack": {"electron_barrier_ev": 4.541, "hole_barrier_ev": 4.671, "r2scan_gap_at_one_k_point_ev": 0.436}, "mean_of_all_stacks": {"electron_barrier_ev": 4.384, "hole_barrier_ev": 4.828, "percent_with_a_gap": 60.0}, "partly_crystallised": false, "strongest_bragg_peak_of_the_cations": 0.204, "mean_atom_of_the_channel_faces": {"bonds_to_insulator_anions": 1.938, "bonds_to_insulator_cations": 0.0, "bonds_along_the_face": 0.0, "share_with_under_four_bonds": 0.188}, "largest_force_left_ev_angstrom": 0.307, "quench_ps": 13.8, "structure_from_learned_potential": {"lattice_angstrom": [[11.361, 0.0, 0.0], [0.0, 11.361, 0.0], [0.0, 0.0, 34.155]], "sites_fractional": [["Ge", 0.0095, 0.0091, 0.4091], ["Ge", 0.2346, 0.1896, 0.4318], ["Ge", 0.9796, 0.4977, 0.4246], ["Ge", 0.2809, 0.7697, 0.4073], ["Ge", 0.4819, 0.9827, 0.4195], ["Ge", 0.7801, 0.2927, 0.4052], ["Ge", 0.478, 0.4778, 0.4279], ["Ge", 0.7892, 0.8188, 0.412], ["Ge", 0.1369, 0.3726, 0.386], ["Ge", 0.3807, 0.1303, 0.377], ["Ge", 0.1344, 0.8809, 0.3696], ["Ge", 0.3885, 0.6091, 0.3748], ["Ge", 0.6206, 0.4021, 0.3745], ["Ge", 0.8884, 0.1407, 0.3695], ["Ge", 0.6319, 0.8988, 0.3701], ["Ge", 0.8802, 0.6411, 0.3781], ["Ge", 0.0173, 0.2651, 0.3334], ["Ge", 0.2586, 0.0097, 0.3318], ["Ge", 0.0047, 0.7523, 0.3326], ["Ge", 0.2492, 0.4961, 0.3359], ["Ge", 0.5061, 0.2587, 0.3346], ["Ge", 0.7611, 0.0142, 0.3302], ["Ge", 0.5071, 0.752, 0.3342], ["Ge", 0.7567, 0.5135, 0.3334], ["Ge", 0.125, 0.125, 0.291], ["Ge", 0.375, 0.375, 0.291], ["Ge", 0.125, 0.625, 0.291], ["Ge", 0.375, 0.875, 0.291], ["Ge", 0.625, 0.125, 0.291], ["Ge", 0.875, 0.375, 0.291], ["Ge", 0.625, 0.625, 0.291], ["Ge", 0.875, 0.875, 0.291], ["Ge", 0.0, 0.0, 0.2495], ["Ge", 0.25, 0.25, 0.2495], ["Ge", 0.0, 0.5, 0.2495], ["Ge", 0.25, 0.75, 0.2495], ["Ge", 0.5, 0.0, 0.2495], ["Ge", 0.75, 0.25, 0.2495], ["Ge", 0.5, 0.5, 0.2495], ["Ge", 0.75, 0.75, 0.2495], ["Ge", 0.125, 0.375, 0.2079], ["Ge", 0.375, 0.125, 0.2079], ["Ge", 0.125, 0.875, 0.2079], ["Ge", 0.375, 0.625, 0.2079], ["Ge", 0.625, 0.375, 0.2079], ["Ge", 0.875, 0.125, 0.2079], ["Ge", 0.625, 0.875, 0.2079], ["Ge", 0.875, 0.625, 0.2079], ["Ge", 0.0, 0.25, 0.1663], ["Ge", 0.25, 0.0, 0.1663], ["Ge", 0.0, 0.75, 0.1663], ["Ge", 0.25, 0.5, 0.1663], ["Ge", 0.5, 0.25, 0.1663], ["Ge", 0.75, 0.0, 0.1663], ["Ge", 0.5, 0.75, 0.1663], ["Ge", 0.75, 0.5, 0.1663], ["Ge", 0.125, 0.125, 0.1247], ["Ge", 0.375, 0.375, 0.1247], ["Ge", 0.125, 0.625, 0.1247], ["Ge", 0.375, 0.875, 0.1247], ["Ge", 0.625, 0.125, 0.1247], ["Ge", 0.875, 0.375, 0.1247], ["Ge", 0.625, 0.625, 0.1247], ["Ge", 0.875, 0.875, 0.1247], ["Ge", 0.0015, 0.9954, 0.0847], ["Ge", 0.2545, 0.2535, 0.0808], ["Ge", 0.0013, 0.5007, 0.0795], ["Ge", 0.2488, 0.7489, 0.0846], ["Ge", 0.5051, 0.9974, 0.0853], ["Ge", 0.7529, 0.2486, 0.0815], ["Ge", 0.5102, 0.4872, 0.0833], ["Ge", 0.759, 0.7427, 0.0825], ["Ge", 0.1338, 0.3817, 0.0354], ["Ge", 0.3926, 0.124, 0.0434], ["Ge", 0.1053, 0.8526, 0.0441], ["Ge", 0.3794, 0.62, 0.0481], ["Ge", 0.6191, 0.3562, 0.0371], ["Ge", 0.8722, 0.1061, 0.0418], ["Ge", 0.6366, 0.8803, 0.0451], ["Ge", 0.8856, 0.6342, 0.0353], ["Ge", 0.0297, 0.2084, 0.0038], ["Ge", 0.2567, 0.9733, 0.0154], ["Ge", 0.969, 0.801, 0.9837], ["Ge", 0.2636, 0.5317, 0.9959], ["Ge", 0.5155, 0.2022, 0.9831], ["Ge", 0.7316, 0.9895, 0.9919], ["Ge", 0.5313, 0.7233, 0.0117], ["Ge", 0.7368, 0.507, 0.0001], ["O", 0.1083, 0.0957, 0.4398], ["O", 0.2879, 0.8671, 0.7822], ["O", 0.2321, 0.0606, 0.9115], ["Si", 0.0603, 0.2845, 0.9168], ["O", 0.0306, 0.7204, 0.8763], ["O", 0.7462, 0.2184, 0.6962], ["O", 0.188, 0.9552, 0.8458], ["O", 0.965, 0.7848, 0.5819], ["Si", 0.1818, 0.1735, 0.5895], ["O", 0.9836, 0.0748, 0.7807], ["O", 0.2064, 0.0347, 0.5847], ["O", 0.461, 0.006, 0.6082], ["O", 0.7785, 0.5834, 0.481], ["O", 0.9117, 0.2801, 0.7479], ["Si", 0.5116, 0.6868, 0.8154], ["O", 0.8924, 0.5567, 0.546], ["Si", 0.5463, 0.9319, 0.8396], ["Si", 0.9708, 0.521, 0.5838], ["O", 0.8859, 0.9366, 0.9922], ["Si", 0.88, 0.2161, 0.8643], ["O", 0.4368, 0.7229, 0.937], ["O", 0.5896, 0.0536, 0.8208], ["Si", 0.1782, 0.9439, 0.8927], ["Si", 0.3653, 0.1523, 0.7569], ["Si", 0.9876, 0.2195, 0.7835], ["O", 0.1814, 0.4611, 0.7526], ["O", 0.9767, 0.2283, 0.9582], ["O", 0.5663, 0.5885, 0.4514], ["Si", 0.9298, 0.8578, 0.5427], ["O", 0.4179, 0.7929, 0.4952], ["O", 0.9632, 0.3802, 0.5846], ["O", 0.0657, 0.1945, 0.618], ["O", 0.1761, 0.6957, 0.8168], ["O", 0.2069, 0.5554, 0.8775], ["Si", 0.1108, 0.6278, 0.8519], ["Si", 0.7704, 0.2673, 0.7417], ["O", 0.3641, 0.3876, 0.8931], ["Si", 0.5038, 0.9104, 0.6408], ["O", 0.096, 0.5904, 0.5764], ["O", 0.5474, 0.9224, 0.5404], ["Si", 0.9609, 0.8456, 0.8738], ["O", 0.8296, 0.5313, 0.8827], ["Si", 0.5271, 0.6538, 0.9066], ["O", 0.989, 0.4123, 0.9218], ["O", 0.6143, 0.9142, 0.8802], ["O", 0.4257, 0.8368, 0.4065], ["O", 0.5312, 0.2302, 0.4847], ["O", 0.7018, 0.7817, 0.4523], ["O", 0.7785, 0.4552, 0.9538], ["O", 0.3322, 0.1073, 0.7117], ["O", 0.6284, 0.6218, 0.9911], ["Si", 0.0939, 0.7269, 0.5922], ["O", 0.7816, 0.6735, 0.7484], ["O", 0.0154, 0.5345, 0.8348], ["O", 0.8787, 0.3808, 0.4333], ["Si", 0.2507, 0.1426, 0.9489], ["O", 0.5054, 0.1175, 0.7492], ["O", 0.9913, 0.1803, 0.8907], ["O", 0.7934, 0.1106, 0.8503], ["O", 0.6184, 0.7063, 0.5175], ["O", 0.6552, 0.7105, 0.9122], ["O", 0.564, 0.8191, 0.8112], ["O", 0.3012, 0.2441, 0.6002], ["O", 0.6526, 0.0915, 0.5767], ["O", 0.3924, 0.6646, 0.7916], ["Si", 0.0094, 0.6375, 0.6613], ["O", 0.7801, 0.9713, 0.7888], ["O", 0.2207, 0.6826, 0.7403], ["O", 0.194, 0.8074, 0.5728], ["Si", 0.3954, 0.3416, 0.5844], ["Si", 0.2979, 0.9644, 0.8164], ["O", 0.5411, 0.3426, 0.5924], ["O", 0.5677, 0.5921, 0.6201], ["O", 0.3632, 0.4476, 0.9687], ["Si", 0.2449, 0.4177, 0.8684], ["O", 0.902, 0.9141, 0.4321], ["Si", 0.3052, 0.7702, 0.9485], ["Si", 0.6307, 0.3079, 0.6912], ["O", 0.9243, 0.7146, 0.6896], ["O", 0.8031, 0.3094, 0.8901], ["O", 0.3622, 0.9965, 0.4547], ["Si", 0.53, 0.4544, 0.6238], ["Si", 0.99, 0.2426, 0.5795], ["Si", 0.6394, 0.1411, 0.473], ["O", 0.6866, 0.9036, 0.9517], ["O", 0.1071, 0.2238, 0.5509], ["O", 0.0396, 0.931, 0.9018], ["O", 0.5327, 0.5191, 0.9196], ["O", 0.5195, 0.9813, 0.6814], ["O", 0.4589, 0.7278, 0.5699], ["Si", 0.1257, 0.5768, 0.7339], ["Si", 0.2682, 0.7265, 0.7823], ["Si", 0.4448, 0.4134, 0.931], ["O", 0.4068, 0.9442, 0.8463], ["Si", 0.849, 0.4255, 0.9139], ["O", 0.6478, 0.1209, 0.9811], ["O", 0.1011, 0.7248, 0.6392], ["Si", 0.913, 0.7196, 0.7368], ["Si", 0.1735, 0.9357, 0.5529], ["Si", 0.7226, 0.0859, 0.8095], ["Si", 0.2265, 0.3564, 0.7804], ["Si", 0.7011, 0.8449, 0.9093], ["O", 0.8192, 0.9446, 0.5493], ["Si", 0.4084, 0.2264, 0.5091], ["O", 0.9145, 0.7579, 0.5085], ["O", 0.5316, 0.3095, 0.946], ["O", 0.3846, 0.4546, 0.6154], ["O", 0.4338, 0.1228, 0.5418], ["O", 0.0913, 0.5532, 0.6886], ["Si", 0.5228, 0.0381, 0.5666], ["O", 0.7119, 0.207, 0.44], ["Si", 0.6623, 0.6631, 0.4749], ["O", 0.3082, 0.0884, 0.7943], ["Si", 0.875, 0.5515, 0.8386], ["O", 0.9436, 0.8502, 0.7536], ["Si", 0.746, 0.6112, 0.789], ["O", 0.8065, 0.4842, 0.802], ["O", 0.4853, 0.6629, 0.8616], ["O", 0.1226, 0.2595, 0.7817], ["O", 0.819, 0.6801, 0.8247], ["O", 0.2618, 0.9489, 0.5172], ["Si", 0.9205, 0.9468, 0.7878], ["O", 0.9317, 0.2694, 0.8237], ["O", 0.5209, 0.2203, 0.6812], ["O", 0.2441, 0.8277, 0.9106], ["O", 0.9347, 0.5648, 0.6281], ["O", 0.6073, 0.4158, 0.6615], ["O", 0.3882, 0.137, 0.959], ["O", 0.0051, 0.6236, 0.7547], ["O", 0.8349, 0.841, 0.8947], ["O", 0.0008, 0.5604, 0.4727], ["O", 0.2289, 0.6603, 0.9669], ["O", 0.7273, 0.1944, 0.7797], ["O", 0.6123, 0.8308, 0.6213], ["Si", 0.9012, 0.6152, 0.5027], ["O", 0.3401, 0.291, 0.7615], ["O", 0.2969, 0.2203, 0.4787], ["O", 0.8736, 0.1686, 0.5679], ["Si", 0.5155, 0.7221, 0.6133], ["O", 0.2276, 0.8, 0.4555], ["O", 0.1727, 0.0851, 0.9866], ["Si", 0.4752, 0.101, 0.7021], ["O", 0.9586, 0.894, 0.8297], ["O", 0.607, 0.6011, 0.7956], ["Si", 0.7727, 0.0803, 0.5509], ["O", 0.186, 0.2667, 0.944], ["O", 0.0418, 0.9439, 0.5347], ["O", 0.2692, 0.4089, 0.8218], ["O", 0.3828, 0.3423, 0.5366], ["Si", 0.5105, 0.7888, 0.5309], ["O", 0.6666, 0.3688, 0.7342], ["O", 0.5909, 0.0175, 0.4557], ["O", 0.7329, 0.1189, 0.5075], ["O", 0.4221, 0.7891, 0.6438], ["O", 0.1424, 0.3282, 0.8782], ["Si", 0.3178, 0.8841, 0.4803], ["O", 0.3281, 0.8727, 0.9815]]}, "structure_after_r2scan": {"lattice_angstrom": [[11.361, 0.0, 0.0], [0.0, 11.361, 0.0], [0.0, 0.0, 34.155]], "sites_fractional": [["Ge", 0.0044, 0.0005, 0.4096], ["Ge", 0.2483, 0.1148, 0.4426], ["Ge", 0.9723, 0.4792, 0.4247], ["Ge", 0.2772, 0.7621, 0.4064], ["Ge", 0.4911, 0.9751, 0.4119], ["Ge", 0.7701, 0.2791, 0.4047], ["Ge", 0.4723, 0.4745, 0.4286], ["Ge", 0.7887, 0.807, 0.4125], ["Ge", 0.1353, 0.3718, 0.3816], ["Ge", 0.3681, 0.1286, 0.3781], ["Ge", 0.1313, 0.8761, 0.3701], ["Ge", 0.3854, 0.604, 0.3744], ["Ge", 0.6158, 0.3984, 0.3758], ["Ge", 0.8877, 0.136, 0.3696], ["Ge", 0.6379, 0.8868, 0.3681], ["Ge", 0.8787, 0.6306, 0.3776], ["Ge", 0.0147, 0.2623, 0.3327], ["Ge", 0.2543, 0.0053, 0.3319], ["Ge", 0.0021, 0.7477, 0.3328], ["Ge", 0.2465, 0.4969, 0.3339], ["Ge", 0.5031, 0.2566, 0.3354], ["Ge", 0.7608, 0.0112, 0.3299], ["Ge", 0.5031, 0.7466, 0.3342], ["Ge", 0.7523, 0.506, 0.3334], ["Ge", 0.125, 0.125, 0.291], ["Ge", 0.375, 0.375, 0.291], ["Ge", 0.125, 0.625, 0.291], ["Ge", 0.375, 0.875, 0.291], ["Ge", 0.625, 0.125, 0.291], ["Ge", 0.875, 0.375, 0.291], ["Ge", 0.625, 0.625, 0.291], ["Ge", 0.875, 0.875, 0.291], ["Ge", 0.0, 0.0, 0.2495], ["Ge", 0.25, 0.25, 0.2495], ["Ge", 0.0, 0.5, 0.2495], ["Ge", 0.25, 0.75, 0.2495], ["Ge", 0.5, 0.0, 0.2495], ["Ge", 0.75, 0.25, 0.2495], ["Ge", 0.5, 0.5, 0.2495], ["Ge", 0.75, 0.75, 0.2495], ["Ge", 0.125, 0.375, 0.2079], ["Ge", 0.375, 0.125, 0.2079], ["Ge", 0.125, 0.875, 0.2079], ["Ge", 0.375, 0.625, 0.2079], ["Ge", 0.625, 0.375, 0.2079], ["Ge", 0.875, 0.125, 0.2079], ["Ge", 0.625, 0.875, 0.2079], ["Ge", 0.875, 0.625, 0.2079], ["Ge", 0.0, 0.25, 0.1663], ["Ge", 0.25, 0.0, 0.1663], ["Ge", 0.0, 0.75, 0.1663], ["Ge", 0.25, 0.5, 0.1663], ["Ge", 0.5, 0.25, 0.1663], ["Ge", 0.75, 0.0, 0.1663], ["Ge", 0.5, 0.75, 0.1663], ["Ge", 0.75, 0.5, 0.1663], ["Ge", 0.125, 0.125, 0.1247], ["Ge", 0.375, 0.375, 0.1247], ["Ge", 0.125, 0.625, 0.1247], ["Ge", 0.375, 0.875, 0.1247], ["Ge", 0.625, 0.125, 0.1247], ["Ge", 0.875, 0.375, 0.1247], ["Ge", 0.625, 0.625, 0.1247], ["Ge", 0.875, 0.875, 0.1247], ["Ge", 0.9994, 0.9957, 0.0861], ["Ge", 0.2514, 0.2553, 0.0816], ["Ge", 0.9973, 0.5001, 0.0815], ["Ge", 0.2479, 0.7491, 0.0853], ["Ge", 0.4982, 0.002, 0.0857], ["Ge", 0.7455, 0.2502, 0.0803], ["Ge", 0.5081, 0.4876, 0.0826], ["Ge", 0.7566, 0.7449, 0.0816], ["Ge", 0.1239, 0.3806, 0.0377], ["Ge", 0.3783, 0.1216, 0.043], ["Ge", 0.0984, 0.8494, 0.0464], ["Ge", 0.3645, 0.6122, 0.0473], ["Ge", 0.606, 0.3519, 0.0346], ["Ge", 0.8803, 0.1148, 0.0432], ["Ge", 0.6196, 0.8776, 0.0453], ["Ge", 0.8811, 0.624, 0.0357], ["Ge", 0.0244, 0.2176, 0.0039], ["Ge", 0.2395, 0.9758, 0.0166], ["Ge", 0.9932, 0.7619, 0.9895], ["Ge", 0.2361, 0.5313, 0.9977], ["Ge", 0.4782, 0.1956, 0.9823], ["Ge", 0.6868, 0.988, 0.9896], ["Ge", 0.519, 0.7151, 0.0147], ["Ge", 0.7232, 0.505, 0.0006], ["O", 0.0947, 0.0841, 0.4433], ["O", 0.24, 0.8603, 0.7836], ["O", 0.1786, 0.0496, 0.9153], ["Si", 0.0282, 0.2765, 0.9168], ["O", 0.9898, 0.7035, 0.8746], ["O", 0.7048, 0.2103, 0.6982], ["O", 0.1464, 0.9523, 0.8477], ["O", 0.9427, 0.7724, 0.5804], ["Si", 0.1672, 0.1559, 0.5897], ["O", 0.9371, 0.0655, 0.7801], ["O", 0.1952, 0.0181, 0.5853], ["O", 0.4537, 0.9995, 0.6089], ["O", 0.7706, 0.5758, 0.4774], ["O", 0.8676, 0.2742, 0.7501], ["Si", 0.4745, 0.6825, 0.8173], ["O", 0.8768, 0.5417, 0.5439], ["Si", 0.505, 0.9272, 0.8443], ["Si", 0.9487, 0.5063, 0.5832], ["O", 0.8335, 0.0178, 0.004], ["Si", 0.8421, 0.2033, 0.8671], ["O", 0.393, 0.712, 0.9378], ["O", 0.5504, 0.0461, 0.8243], ["Si", 0.1294, 0.9352, 0.8941], ["Si", 0.3194, 0.141, 0.757], ["Si", 0.9432, 0.2097, 0.785], ["O", 0.1316, 0.4517, 0.7543], ["O", 0.9522, 0.2315, 0.9605], ["O", 0.5583, 0.5937, 0.4485], ["Si", 0.9194, 0.8443, 0.5401], ["O", 0.4218, 0.7885, 0.4923], ["O", 0.949, 0.3655, 0.5833], ["O", 0.0484, 0.177, 0.6168], ["O", 0.143, 0.6789, 0.8174], ["O", 0.1659, 0.5388, 0.878], ["Si", 0.0724, 0.6107, 0.8512], ["Si", 0.7273, 0.2547, 0.7443], ["O", 0.3326, 0.3791, 0.8913], ["Si", 0.4769, 0.8985, 0.6417], ["O", 0.0738, 0.577, 0.5788], ["O", 0.5432, 0.911, 0.5421], ["Si", 0.9208, 0.8285, 0.869], ["O", 0.7931, 0.5165, 0.8796], ["Si", 0.4863, 0.649, 0.9071], ["O", 0.9581, 0.4053, 0.9185], ["O", 0.5663, 0.9166, 0.887], ["O", 0.4176, 0.836, 0.4082], ["O", 0.5221, 0.2322, 0.4862], ["O", 0.6978, 0.7815, 0.4528], ["O", 0.7544, 0.4564, 0.9531], ["O", 0.2892, 0.0914, 0.712], ["O", 0.6192, 0.6248, 0.9915], ["Si", 0.0671, 0.7131, 0.5946], ["O", 0.7359, 0.6626, 0.7471], ["O", 0.9798, 0.5175, 0.8321], ["O", 0.8693, 0.3655, 0.4336], ["Si", 0.2185, 0.1381, 0.9488], ["O", 0.4602, 0.1056, 0.7506], ["O", 0.9551, 0.1695, 0.8931], ["O", 0.7565, 0.0969, 0.8534], ["O", 0.6164, 0.6984, 0.517], ["O", 0.6123, 0.71, 0.9128], ["O", 0.5326, 0.8129, 0.8174], ["O", 0.286, 0.2252, 0.6015], ["O", 0.6501, 0.0792, 0.5763], ["O", 0.3599, 0.6678, 0.7905], ["Si", 0.9675, 0.6231, 0.6615], ["O", 0.7393, 0.9538, 0.7932], ["O", 0.1816, 0.6712, 0.741], ["O", 0.174, 0.7898, 0.5779], ["Si", 0.3746, 0.3282, 0.5868], ["Si", 0.2547, 0.9571, 0.8178], ["O", 0.5182, 0.3332, 0.597], ["O", 0.5353, 0.5812, 0.6227], ["O", 0.3203, 0.4521, 0.9647], ["Si", 0.21, 0.4037, 0.8677], ["O", 0.8952, 0.907, 0.4318], ["Si", 0.2679, 0.7713, 0.9499], ["Si", 0.5854, 0.2943, 0.695], ["O", 0.8757, 0.698, 0.6878], ["O", 0.7662, 0.297, 0.893], ["O", 0.3211, 0.9789, 0.4538], ["Si", 0.4966, 0.4451, 0.6276], ["Si", 0.9787, 0.229, 0.5777], ["Si", 0.6199, 0.135, 0.4718], ["O", 0.7047, 0.8921, 0.9501], ["O", 0.0987, 0.2098, 0.5506], ["O", 0.9902, 0.9147, 0.8995], ["O", 0.4991, 0.5146, 0.9197], ["O", 0.4785, 0.9654, 0.6834], ["O", 0.4502, 0.7157, 0.5678], ["Si", 0.0819, 0.5693, 0.735], ["Si", 0.2299, 0.7184, 0.7827], ["Si", 0.4085, 0.41, 0.9299], ["O", 0.3643, 0.9354, 0.8473], ["Si", 0.8171, 0.4176, 0.9128], ["O", 0.6068, 0.1104, 0.9738], ["O", 0.061, 0.7129, 0.6415], ["Si", 0.866, 0.7115, 0.735], ["Si", 0.1632, 0.9141, 0.5552], ["Si", 0.6847, 0.0713, 0.8128], ["Si", 0.1817, 0.3455, 0.7803], ["Si", 0.6688, 0.8397, 0.9079], ["O", 0.8095, 0.9333, 0.5435], ["Si", 0.4027, 0.2184, 0.5121], ["O", 0.9096, 0.7432, 0.5062], ["O", 0.493, 0.3088, 0.9474], ["O", 0.3534, 0.4415, 0.6167], ["O", 0.4331, 0.1132, 0.543], ["O", 0.0472, 0.5409, 0.6899], ["Si", 0.5192, 0.0272, 0.5679], ["O", 0.6879, 0.1843, 0.4345], ["Si", 0.6564, 0.6598, 0.4735], ["O", 0.2647, 0.0808, 0.7953], ["Si", 0.8394, 0.5356, 0.8357], ["O", 0.8918, 0.8458, 0.749], ["Si", 0.7067, 0.6003, 0.7884], ["O", 0.7661, 0.4712, 0.7995], ["O", 0.4394, 0.6547, 0.8626], ["O", 0.0786, 0.2484, 0.7832], ["O", 0.7879, 0.666, 0.8221], ["O", 0.2579, 0.9148, 0.5211], ["Si", 0.8789, 0.9346, 0.7862], ["O", 0.889, 0.2573, 0.8259], ["O", 0.48, 0.2043, 0.6824], ["O", 0.1993, 0.8209, 0.9122], ["O", 0.9011, 0.5494, 0.6264], ["O", 0.5615, 0.4077, 0.6676], ["O", 0.3567, 0.1283, 0.9551], ["O", 0.9621, 0.6225, 0.7544], ["O", 0.786, 0.828, 0.8824], ["O", 0.9928, 0.5434, 0.4722], ["O", 0.1849, 0.6687, 0.9727], ["O", 0.6904, 0.1743, 0.7811], ["O", 0.5878, 0.8158, 0.6256], ["Si", 0.8917, 0.6009, 0.501], ["O", 0.2915, 0.2798, 0.7591], ["O", 0.2892, 0.1982, 0.4838], ["O", 0.8661, 0.1553, 0.5632], ["Si", 0.4904, 0.7121, 0.6133], ["O", 0.2238, 0.7712, 0.4559], ["O", 0.1498, 0.0939, 0.9904], ["Si", 0.4324, 0.0855, 0.7036], ["O", 0.9343, 0.8728, 0.8244], ["O", 0.5693, 0.5952, 0.7982], ["Si", 0.7633, 0.0684, 0.5475], ["O", 0.157, 0.2638, 0.9436], ["O", 0.0355, 0.9266, 0.5344], ["O", 0.2325, 0.3975, 0.8209], ["O", 0.3682, 0.3319, 0.5392], ["Si", 0.507, 0.7795, 0.53], ["O", 0.6169, 0.3499, 0.7388], ["O", 0.5532, 0.015, 0.4579], ["O", 0.7171, 0.11, 0.505], ["O", 0.3883, 0.7824, 0.6394], ["O", 0.1115, 0.3091, 0.8771], ["Si", 0.3051, 0.8618, 0.4809], ["O", 0.3004, 0.8779, 0.9799]]}, "definitions": "The barrier for holes is the channel's valence edge less the insulator's, and that for electrons is the insulator's conduction edge less the channel's. By our own rule, the glass's valence edge passes over one filled level for every 20 anions, which in oxides usually puts it 0.2 to 0.7 eV under the highest, and with nitrogen can put it further. Its conduction edge passes over up to as many empty levels that are spread over fewer than ten atoms.", "run_times": ["r²SCAN and HSE06 on the channel's crystal in our DFT code (8 atoms): 44 s on 16 vCPUs (Intel Xeon).", "melt, quench and vibrations of the glass with PET-MAD, 6 runs (117 atoms): 2,438 to 2,602 s each on 4 vCPUs (AMD EPYC).", "r²SCAN relaxation of the glass in our DFT code, 6 runs (117 atoms): 114 to 294 s each on 16 vCPUs (AMD EPYC, Intel Xeon).", "levels of the glass in our DFT code, once with HSE06 and twice with dielectric-dependent PBE0, 6 runs (117 atoms): 205 to 374 s each on 16 vCPUs (AMD EPYC, Intel Xeon).", "melt and quench of the insulator on the channel with PET-MAD, 10 runs (245 atoms): 572 to 2,098 s each on 16 vCPUs (AMD EPYC, Intel Xeon).", "r²SCAN relaxation of the stack in our DFT code, 10 runs (245 atoms): 222 to 817 s each on 16 vCPUs (AMD EPYC, Intel Xeon)."]}